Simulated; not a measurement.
{"formula": "La3Ga2", "space_group": "C2/c", "property": "magnetic moments under pressure", "method": {"name": "r²SCAN, from cells of slightly less and more volume with the shape and atoms relaxed, at 0 K", "program": "dft", "known_error": "In our tests of r²SCAN on three strongly magnetic metals, the net moment's fall with pressure was within 12% of the measured one in two of them, but three times too small in YFe₂, and in 29 crystals whose d ln m/d ln V was 1 or more, another meta-GGA found no magnetic order in half, and typically differed by a factor of two in the rest."}, "caution": "The crystal's structure or ground state is in some doubt; see the notes after the results.", "structure": {"cell": {"a": 8.347, "b": 8.468, "c": 8.462, "beta": 109.23}, "sites": [["La", "4e", 0, 0.1651, 0.25], ["La", "8f", 0.2041, 0.4554, 0.9865], ["Ga", "8f", 0.0982, 0.2121, 0.6554]], "relaxed_in": "r²SCAN", "starting_structure": "a guess, made by putting other elements into another crystal's structure, and relaxing or resizing it with learned potentials"}, "values": {"log_moment_slope_with_log_volume": 1.6, "hydrostatic_bulk_modulus_GPa": 48.6}, "ground_state": {"method": "r²SCAN", "program": "dft", "energy_above_hull_meV_per_atom": 1, "magnetic_order": "ferromagnetic", "kind_of_order_is_decided_in_this_method": false}, "notes_on_the_results": {"notes": ["With 2% less and more volume (steps of 0.02 in ln V), and the shape and atoms relaxed, in the same magnetic order, the pressure changes by +1.02 and −0.93 GPa, which is a bulk modulus of 48.6 GPa. Each 1% of volume changes a by 0.35%, b by 0.39% and c by 0.30%, and the angles too.", "The integral of the spin density's size, which is 0.16 μB per atom, changes by −2.65% when squeezed and by +3.74% when stretched, so d ln m/d ln V is 1.60. The net moment changes by −0.019 and +0.030 μB per formula unit.", "The remaining notes are on the crystal's structure and ground state.", "Learned potentials relaxed some other structures of this formula and put them higher, and DFT didn't calculate them, so one may still be lower.", "The magnetic order is undecided, since a rougher run with opposed spins, which are slight within the atomic spheres, ended near or below parallel spins and wasn't followed up. DFT often gives a metal weak moments that the real one lacks, so this one's may not be real."]}, "run_times": {"this_property": ["r²SCAN relaxation in a fixed cell, 9 runs (10 atoms, 300 k-points, spin-polarised): from 55 s (2 steps) to 2.0 min (5 steps) on 16 vCPUs (AMD EPYC), summing to 12 min."]}}